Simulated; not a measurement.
{"formula": "SrV3O7", "space_group": "Pmmn", "property": "relaxed structure and formation energy", "method": {"name": "r²SCAN+U (U = 1 eV on V)", "program": "dft", "known_error": "On oxides and halides with a U in our tests, it missed measured formation enthalpies by 0.03 eV per atom and volumes by 1% on average. Its competing phases and elements may have used one too. Put on one zero, their energies agreed within 0.13 meV per atom in nine of ten, but about one magnetic run in fifty ended in another state."}, "notes": ["The hull is built from a list of measured and predicted phases of these elements, in the same method. Most of those were relaxed by a learned potential and then loosely by DFT, which in a few left the potential's cell as it was.", "The energies of the metals with a U, and of O₂, F₂ and Cl₂, each have a shift that is fitted to measured formation enthalpies.", "A label such as V1 counts that element's sites, in the structure's order.", "The formation energy is relative to fcc Sr (ferromagnetic in r²SCAN, unlike the real metal; the moments lower that metal by about 8 meV per Sr atom), V's fitted energy and O₂'s fitted energy.", "In our tests on six oxides and oxyhalides of Ti or V with one d electron, the gap in r²SCAN with a U was 0.1 to 0.7 eV too narrow in three, but about 0.8 too wide in the three whose measured gaps are only 0.1 to 0.2 eV.", "r²SCAN+U can choose the wrong magnetic order, or give one to a crystal that really has none.", "A U can give moments to a compound with one d electron that really has none, as it does the metal SrVO₃, and VO₂, whose ions really pair."], "caution": "Some of these results are doubtful; see the notes after them.", "values": {"formation_energy_eV_per_atom": -2.716, "energy_above_hull_meV_per_atom": 10, "band_gap_eV": 2.18, "gap_is_direct": false, "least_direct_gap_eV": 2.21, "density_g_per_cm3": 3.92, "volume_Å3_per_atom": 13.57, "magnetic_order": "antiferromagnetic", "kind_of_order_is_decided_in_this_method": true, "net_moment_μB_per_formula_unit": 0.0, "dimensions_of_bonding": 3, "is_polar": false, "nearest_neighbours_Å": {"V–O": 1.61, "Sr–O": 2.45}, "neighbours": {"Sr": "8 O (2 at 2.45, 4 at 2.59 and 2 at 2.97 Å)", "V1": "5 O (1 at 1.63 and 4 at 1.97 Å) [VO₅ square pyramid]", "V2": "5 O (1 at 1.61, 2 at 1.96 and 2 at 1.97 Å) [VO₅ square pyramid]", "O1": "1 V at 1.63 Å and 2 Sr at 2.97 Å", "O2": "1 V at 1.61 Å and 1 Sr at 2.45 Å", "O3": "3 V (1 at 1.96 and 2 at 1.97 Å) and 1 Sr at 2.59 Å"}, "shortest_distances_of_other_pairs_Å": {"V–V": 2.97, "Sr–V": 3.56}, "lowest_mixture_of_other_formulas": [{"formula": "Sr2V3O9", "space_group": "Cc", "share_of_atoms": 0.636, "formation_energy_eV_per_atom": -2.845, "structure_is_from": "the Materials Project"}, {"formula": "V3O5", "space_group": "P-1", "share_of_atoms": 0.364, "formation_energy_eV_per_atom": -2.519, "structure_is_from": "the Materials Project"}], "energy_above_that_mixture_meV_per_atom": 10}, "measured": ["Measured at 298 K: a = 5.298 Å, b = 10.529 Å and c = 5.314 Å (Prinz et al., Acta Crystallographica B, 2007; COD 2102988). The relaxed volume is 0.7% larger. In the measured cell, the relaxed fractional coordinates put every atom within 0.05 Å of its measured place.", "Measured: volume 13.47 Å³/atom (298 K, diffraction).", "Measured: volume 13.46 Å³/atom (275 K, diffraction)."], "structure": {"origin_choice": 2, "cell": {"a": 5.271, "b": 10.495, "c": 5.398}, "sites": [["Sr", "2a", 0.25, 0.25, 0.1447], ["V", "2b", 0.25, 0.75, 0.4091], ["V", "4e", 0.25, 0.0166, 0.6221], ["O", "2b", 0.25, 0.75, 0.108], ["O", "4e", 0.25, 0.0489, 0.9146], ["O", "8g", 0.0132, 0.6205, 0.5382]], "relaxed_in": "r²SCAN+U (U = 1 eV on V)", "before_relaxation": {"source": "a measured one from the Crystallography Open Database", "space_group": "Pmmn", "origin_choice": 2, "cell": {"a": 5.298, "b": 10.529, "c": 5.314}, "sites": [["Sr", "2a", 0.25, 0.25, 0.1487], ["V", "2b", 0.25, 0.75, 0.4089], ["V", "4e", 0.25, 0.0154, 0.6205], ["O", "2b", 0.25, 0.75, 0.1056], ["O", "4e", 0.25, 0.0455, 0.9191], ["O", "8g", 0.0121, 0.6206, 0.536]]}}, "notes_on_the_results": {"notes": ["DFT reaches this structure both by itself and after a learned potential has taken the relaxation's first steps. No distortion of lower symmetry was looked for, except any that an order of spins or orbitals brings, so the crystal may be unstable against one.", "Through its 8 O, Sr shares edges with 4 V, and corners with 2 Sr and 8 V. Through its 5 O, V1 shares edges with 2 Sr and 2 V, and corners with 2 Sr and 4 V (V–O–V 132°). Through its 5 O, V2 shares edges with 1 Sr and 3 V, and corners with 3 Sr and 2 V (V–O–V 132°).", "Another structure of this formula, one from the Materials Project in space group Pnma, is level with the crystal, and has nearly the same volume.", "Occupations of the d shells' natural orbitals, out of 1 for each spin, with U = 1 eV on V: V1, majority 0.99, 0.36, 0.31, 0.28, 0.24 and minority 0.31, 0.24, 0.23 × 2, 0.09; V2, majority 0.98, 0.36, 0.30, 0.29, 0.24 and minority 0.31, 0.26, 0.24, 0.23, 0.08.", "The electrons with a U may settle in several states, and this is the lowest that a search found in this cell.", "The band gap is indirect, from the zone-boundary point k = (0.5, 0, 0) to the zone-boundary point k = (0.5, 0.5, 0.5). The least direct gap lies at the zone-boundary point k = (0.5, 0.5, 0.5). Here k is in the reciprocal axes of the conventional cell."]}, "run_times": {"relaxation_and_ground_state": ["r²SCAN+U single point, 25 runs (22 atoms): from 5 s (36 k-points, light settings) to 58 s (36 k-points, spin-polarised, light settings) on 4 vCPUs, summing to 11 min.", "r²SCAN+U single point, 15 runs (spin-polarised): from 7 s (44 atoms, 24 k-points, light settings) to 21 s (22 atoms, 128 k-points) on 16 vCPUs, summing to 2.4 min.", "r²SCAN+U search for the lowest filling of the orbitals, 3 runs (22 atoms, 8 k-points, spin-polarised, light settings): 28 to 39 s each on 4 vCPUs (Intel Xeon), summing to 1.7 min.", "r²SCAN+U relaxation, 4 runs (22 atoms, spin-polarised): from 6 s (18 k-points, 4 steps) to 15 s (36 k-points, 6 steps) on 16 vCPUs (AMD EPYC), summing to 46 s.", "r²SCAN+U single point with band energies, 2 runs (22 atoms, 144 k-points, spin-polarised): 27 s (bands at 73 k-points) and 44 s (bands at 19 k-points) on 16 vCPUs.", "Together these used 2.0 vCPU-hours."]}}